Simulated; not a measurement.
{"formula": "Ag2RhF5", "space_group": "Cmcm", "property": "elastic stiffness", "method": {"name": "r²SCAN, from the stresses under strains of about 1% with the atoms relaxed, at 0 K", "program": "dft", "known_error": "In our tests of r²SCAN on semiconductors and insulators without moments, the bulk modulus was typically 6% from the measured one (167 crystals), and the shear modulus 4%, mostly too high (57)."}, "notes": ["The constants are the independent ones, in Voigt's notation, with x along a and y in the plane of a and b.", "The remaining notes are on the crystal's structure and ground state.", "r²SCAN puts Cu's and Ag's filled d levels too high, so such a compound's gap is typically 1 to 2 eV too narrow, and can close."], "structure": {"cell": {"a": 3.992, "b": 12.579, "c": 10.176}, "sites": [["Ag", "8f", 0, 0.1298, 0.1046], ["Rh", "4c", 0, 0.838, 0.25], ["F", "4c", 0, 0.3182, 0.25], ["F", "8f", 0, 0.0522, 0.6137], ["F", "8f", 0, 0.2732, 0.6113]], "relaxed_in": "r²SCAN", "starting_structure": "a calculated one from the Alexandria database"}, "values": {"bulk_modulus_GPa": null, "shear_modulus_GPa": null, "young_modulus_GPa": null, "poisson_ratio": null, "elastically_stable": false, "elastic_constants_GPa": {"C11": 148, "C12": 54.4, "C13": 21.4, "C22": 119, "C23": 42.6, "C33": 67.6, "C44": 12.3, "C55": 5.3, "C66": -15.4}, "density_g_per_cm3": 5.38}, "ground_state": {"method": "r²SCAN", "program": "dft", "energy_above_hull_meV_per_atom": 61, "magnetic_order": "none"}, "notes_on_the_results": {"notes": ["The crystal is mechanically unstable, and has no moduli: the strain ε₆ lowers its energy."]}, "run_times": {"this_property": ["r²SCAN relaxation in a fixed cell for the elastic constants, 7 runs (16 atoms, 192 k-points): from 12 s (1 step) to 36 s (5 steps) on 16 vCPUs (AMD EPYC), summing to 3.1 min.", "r²SCAN single point for the elastic constants (16 atoms, 192 k-points): 22 s on 4 vCPUs (AMD EPYC).", "Together these used 52 vCPU-minutes."]}}